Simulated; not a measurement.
{"formula": "C6H6ClN3", "space_group": "P2_1/c", "property": "refractive index and optical absorption", "method": {"name": "r²SCAN+rVV10 by independent particles, moved to HSE06's gap, without excitons, local fields, phonons or spin–orbit coupling", "program": "dft", "known_error": "In our tests on three crystals of molecules or rare-gas atoms the refractive index was 6 to 9% too high, partly because their relaxed cells are denser than the measured ones."}, "notes": ["Local fields, which are strong in a molecule or a molecular ion, would lower the index most along its bonds, and can halve the birefringence.", "The onsets rest on HSE06's gap, which is too narrow in such crystals, and leave out excitons, which lower a real edge and so take back much of that error, or reverse it. In our two tests, that gap lay 0.3 and 0.4 eV above the measured edge of absorption.", "The remaining notes are on the crystal's structure and ground state.", "In a crystal of molecules, the gap in r²SCAN+rVV10 was typically 35 to 45% narrower than by G₀W₀ in our tests."], "values": {"refractive_index_at_long_wavelengths": 1.82, "electronic_permittivity": 3.31, "refractive_index_at_589_nm": 1.88, "refractive_index_at_589_nm_by_polarisation": {"at 31° from a": 1.56, "along b": 1.87, "at 25° from c": 2.16}, "birefringence_at_long_wavelengths": 0.52, "birefringence_at_589_nm": 0.594, "abbe_number": 18, "onset_of_direct_absorption_at_1_per_μm_eV": 4.06, "onset_above_band_gap_eV": 0.22, "onset_of_direct_absorption_at_10_per_μm_eV": 4.48, "direct_absorption_at_589_nm_per_μm": 0, "efficiency_of_an_ideal_solar_cell_0.5_μm_thick_by_direct_absorption_percent": 0.0}, "structure": {"cell": {"a": 3.891, "b": 11.71, "c": 14.81, "beta": 95.76}, "sites": [["C", "4e", 0.0659, 0.1891, 0.0175], ["C", "4e", 0.0937, 0.1415, 0.6105], ["C", "4e", 0.0849, 0.6313, 0.4169], ["C", "4e", 0.1563, 0.1941, 0.5306], ["C", "4e", 0.1531, 0.6885, 0.3364], ["C", "4e", 0.2969, 0.1315, 0.4614], ["H", "4e", 0.1157, 0.1483, 0.9545], ["H", "4e", 0.1184, 0.6581, 0.7681], ["H", "4e", 0.16, 0.0536, 0.6262], ["H", "4e", 0.1595, 0.5426, 0.424], ["H", "4e", 0.3648, 0.6858, 0.2164], ["H", "4e", 0.3946, 0.5575, 0.2794], ["N", "4e", 0.0557, 0.7001, 0.8264], ["N", "4e", 0.3066, 0.6397, 0.2708], ["N", "4e", 0.4052, 0.0805, 0.4035], ["Cl", "4e", 0.4365, 0.6106, 0.6707]], "relaxed_in": "r²SCAN+rVV10", "starting_structure": "a measured one from the Crystallography Open Database"}, "ground_state": {"method": "r²SCAN+rVV10", "program": "dft", "energy_above_hull_meV_per_atom": 217, "magnetic_order": "none"}, "notes_on_the_results": {"notes": ["Every transition is moved up by 0.93 eV, which makes the least direct gap 4.01 eV, as in HSE06. The band gap in HSE06 is 3.85 eV, and without phonons nothing is absorbed between the two.", "The transition across r²SCAN+rVV10's least direct gap, at Γ, is weak: its Kane energy 2|p|²/m is 0.08 eV, as a mean over polarisations. That is summed over the 3 transitions within about 0.03 eV of the lowest. The first transition at that point whose mean Kane energy is 1 eV or more lies 0.80 eV higher.", "Some polarisation reaches 1 per μm at 4.04 eV, and at 4.30 eV all of them do, a spread of 0.26 eV. The first polarisation lies along b and the last at 33° from a, 90° apart.", "Up to 11 eV, the mean ε₂, smoothed by 0.1 eV, has peaks of 8.8 at 4.9 eV, 2.0 at 6.7 eV, 1.4 at 7.7 eV and 4.2 at 9.3 eV.", "The remaining notes are on the crystal's structure and ground state.", "Its volume ends 6% smaller than in the measured structure from which it began. The calculation leaves out thermal and zero-point expansion."]}, "run_times": {"this_property": ["HSE06 single point with band energies (64 atoms, 10 k-points, bands at 6 k-points): 33 s on 32 vCPUs (Intel Xeon).", "r²SCAN+rVV10 single point with independent-particle optics (64 atoms, 28 k-points, 263 bands, k·p interpolation between the k-points): 36 s on 16 vCPUs (AMD EPYC).", "r²SCAN+rVV10 single point with independent-particle optics (64 atoms, 28 k-points, 1 k-point for the optics, 91 empty bands): 38 s on 16 vCPUs (Intel Xeon).", "Together these used 37 vCPU-minutes."]}}